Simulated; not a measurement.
{"formula": "C7H10NO5P", "space_group": "P-1", "property": "Bader charges", "method": {"name": "r²SCAN+rVV10, with Bader's analysis of the density", "program": "our DFT code", "known_error": "In our tests on over 100 crystals, our DFT code's and VASP's mean charges of an element differed by 0.01 e in the median, and by about 0.3 e at most, in perchlorates, where our DFT code's match a calculation with all the electrons."}, "notes": ["Sites are numbered by element in the order of the structure's list, and are given only where an element's atoms differ by 0.05 e or more.", "A Bader charge is not an oxidation state: in a salt it's usually smaller, and in an alloy it also counts how the atoms share the space.", "Our own script averages the atoms' charges, and gives any maximum of the density on a bond between two like atoms of a non-metal or metalloid to those atoms.", "The remaining notes are on the crystal's structure and ground state.", "In a crystal of molecules, the gap in r²SCAN+rVV10 was typically 35 to 45% narrower than by G₀W₀ in our tests."], "values": {"mean_charges_e": {"C": 0.28, "H": 0.26, "P": 3.66, "O": -1.4, "N": -1.19}, "charges_of_unlike_sites_e": {"C1": -0.01, "C2": 0.0, "C3": 0.28, "C4": -0.02, "C5": -0.01, "C6": 0.01, "C7": 1.69, "H1": 0.52, "H2": 0.09, "H3": 0.66, "H4": -0.58, "H5": 0.07, "H6": 0.52, "H7": 0.06, "H8": 0.53, "H9": 0.66, "H10": 0.08, "O1": -1.53, "O2": -1.23, "O3": -1.53, "O4": -1.25, "O5": -1.48}, "mean_basin_volumes_Å3": {"C": 9.8, "H": 4.5, "P": 3.7, "O": 16.1, "N": 11.8}}, "structure": {"cell": {"a": 4.771, "b": 9.423, "c": 9.856, "alpha": 77.64, "beta": 76.79, "gamma": 88.65}, "sites": [["C", "2i", -0.0202, 0.1857, 0.0469], ["C", "2i", 0.1088, 0.5966, 0.1146], ["C", "2i", 0.1323, 0.3792, 0.7849], ["C", "2i", 0.1841, 0.6928, 0.983], ["C", "2i", 0.2217, 0.1627, 0.9463], ["C", "2i", 0.3044, 0.2591, 0.8146], ["C", "2i", 0.4244, 0.7615, 0.2875], ["H", "2i", 0.0248, 0.5494, 0.636], ["H", "2i", 0.0814, 0.8905, 0.8517], ["H", "2i", 0.1149, 0.8865, 0.3282], ["H", "2i", 0.1867, 0.1487, 0.3192], ["H", "2i", 0.238, 0.5031, 0.1415], ["H", "2i", 0.23, 0.427, 0.5634], ["H", "2i", 0.3719, 0.6738, 0.904], ["H", "2i", 0.3828, 0.543, 0.6324], ["H", "2i", 0.299, 0.9425, 0.6027], ["H", "2i", 0.3512, 0.069, 0.9696], ["P", "2i", 0.3155, 0.1934, 0.4176], ["O", "2i", 0.1899, 0.1032, 0.5656], ["O", "2i", 0.3016, 0.8874, 0.2542], ["O", "2i", 0.2913, 0.3566, 0.3973], ["O", "2i", 0.3184, 0.6672, 0.3915], ["O", "2i", 0.3552, 0.8382, 0.6302], ["N", "2i", 0.1956, 0.4805, 0.6476]], "relaxed_in": "r²SCAN+rVV10", "starting_structure": "a measured one from the Crystallography Open Database"}, "ground_state": {"method": "r²SCAN+rVV10", "program": "our DFT code", "energy_above_hull_meV_per_atom": 163, "magnetic_order": "none"}, "run_times": {"this_property": ["Our DFT code, r²SCAN+rVV10 single point with Bader charges (48 atoms, 108 k-points): 32 s on 16 vCPUs (AMD EPYC)."]}}